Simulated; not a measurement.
{"formula": "Zn2CoTeO6", "space_group": "C2/c", "property": "dielectric response", "method": {"name": "r²SCAN+U (U = 2.3 eV on Co) finite displacements for the vibrations and the Born charges, by forces and Berry phases, and PBEsol+U (U = 3.32 eV on Co) perturbation theory for the electronic permittivity, at 0 K, in its magnetic order", "program": "dft", "known_error": "In our tests on magnetic insulators, nearly all with a U, PBEsol's electronic permittivity on its own structures was typically 17% above the measured one (17 crystals, whose mean errors ran from 5 to 40%), and in CrN, where it stood in as it does here, both permittivities were about 35% above those of one measured film."}, "notes": ["The indices and the reflectance, at normal incidence, hold well below the gap and above the vibrations, and the polarisability is by Clausius and Mossotti's relation. A single permittivity is a mean over directions, and the single index and the reflectance follow from the mean electronic permittivity. The principal indices are listed lowest first, and the birefringence is their spread.", "Tensors have x along a and y in the plane of a and b, and a Born tensor is that of the atom at its site's listed position, with a row for each direction of the field. An element's sites are numbered in the structure's order.", "The listed frequencies are harmonic, at Γ and transverse, with each degenerate set given once. Stability away from Γ wasn't calculated.", "The values leave out spin–orbit coupling.", "The remaining notes are on the crystal's structure and ground state.", "In our tests on oxides, the gap in r²SCAN with a U missed measured ones by 0.5 eV on average, and was about as often too wide as too narrow.", "r²SCAN+U can choose the wrong magnetic order, or give one to a crystal that really has none."], "caution": "Some of these results are doubtful; see the notes after them.", "structure": {"cell": {"a": 9.621, "b": 9.029, "c": 5.34, "beta": 97.7}, "sites": [["Zn", "8f", 0.1852, 0.0965, 0.301], ["Co", "4e", 0, 0.413, 0.25], ["Te", "4e", 0, 0.7626, 0.25], ["O", "8f", 0.1041, 0.251, 0.0804], ["O", "8f", 0.1093, 0.4014, 0.6266], ["O", "8f", 0.1265, 0.0939, 0.6408]], "relaxed_in": "r²SCAN+U (U = 2.3 eV on Co)", "starting_structure": "a calculated one from the Alexandria database"}, "values": {"static_permittivity": 11.0, "electronic_permittivity": 4.57, "ionic_permittivity": 6.46, "refractive_index": 2.14, "principal_refractive_indices": [2.068, 2.164, 2.178], "birefringence": 0.11, "reflectance_below_the_gap": 0.131, "electronic_polarisability_Å3_per_formula_unit": 14.9, "static_permittivity_tensor": [[12.7, 0, -0.2], [0, 10.3, 0], [-0.2, 0, 10.1]], "electronic_permittivity_tensor": [[4.29, 0, -0.07], [0, 4.68, 0], [-0.07, 0, 4.73]], "born_charges_e": [{"site": "Zn", "mean": 2.27, "tensor": [[2.43, 0.04, 0.08], [0.12, 2.15, 0.14], [0.03, -0.16, 2.23]]}, {"site": "Co", "mean": 2.09, "tensor": [[1.54, 0, -0.05], [0, 2.49, 0], [-0.17, 0, 2.24]]}, {"site": "Te", "mean": 4.96, "tensor": [[4.5, 0, -0.48], [0, 5.18, 0], [-0.16, 0, 5.2]]}, {"site": "O1", "mean": -1.84, "tensor": [[-1.44, 0.26, -0.3], [0.31, -1.71, 0.09], [-0.24, -0.01, -2.36]]}, {"site": "O2", "mean": -1.99, "tensor": [[-2.2, -0.27, 0.06], [-0.18, -2.08, 0.12], [0.01, 0.2, -1.69]]}, {"site": "O3", "mean": -1.97, "tensor": [[-1.81, 0.57, 0.43], [0.65, -2.21, -0.07], [0.37, -0.06, -1.89]]}], "infrared_active_frequencies_cm-1": [101, 130, 155, 162, 189, 195, 222, 246, 249, 259, 281, 320, 321, 340, 408, 430, 434, 447, 500, 516, 541, 583, 636, 675, 677, 718, 721], "permittivity_that_each_adds": [0.83, 0.37, 0.09, 1.1, 0.0, 0.0, 0.09, 0.1, 0.13, 0.45, 0.24, 0.0, 0.01, 0.2, 0.16, 0.43, 0.68, 0.75, 0.07, 0.04, 0.09, 0.33, 0.03, 0.06, 0.11, 0.02, 0.08], "other_optical_frequencies_cm-1": [86, 118, 122, 135, 135, 149, 157, 167, 225, 229, 237, 271, 271, 295, 341, 344, 365, 413, 439, 455, 492, 522, 526, 554, 592, 607, 641, 656, 708, 726], "highest_polar_longitudinal_frequency_cm-1": 756}, "ground_state": {"method": "r²SCAN+U", "program": "dft", "energy_above_hull_meV_per_atom": 0, "magnetic_order": "antiferromagnetic", "kind_of_order_is_decided_in_this_method": false}, "notes_on_the_results": {"notes": ["Perturbation theory here doesn't take r²SCAN with spin, so the electronic permittivity is PBEsol+U's, on the same structure. HSE06 gave no electronic permittivity. The response to a field didn't converge with the k-points of our usual mesh, and no finer one was run. So PBEsol stood in for HSE06, with a U of 3.32 eV on Co. In our tests PBEsol+U's value was 8 to 34% above HSE06's in seven magnets, and 81% in one with a narrow gap, so it doesn't compare well with another crystal's in HSE06.", "Of the 6.46 that the ions add to the mean permittivity, 1.10 comes from the vibration at 162 cm⁻¹ (kinetic energy 43% Zn, 35% O and 22% Co), 0.83 from that at 101 cm⁻¹ (31% Co, 31% Zn, 24% O and 14% Te) and 0.75 from that at 447 cm⁻¹ (76% O and 17% Te). The polar vibrations' mean frequency, weighted by what each adds and taken over inverse squares, is 189 cm⁻¹.", "The lowest optical vibration's kinetic energy is 55% Zn, 26% Te and 11% O, and the highest one's 99% O.", "The structure's symmetry forbids piezoelectricity.", "For comparison, the crystal was relaxed again and calculated wholly in PBEsol, with a U of 3.32 eV on Co. Its volume there is 0.2% smaller. Its gap on the k-mesh is then 0.95 eV. That gives a mean electronic permittivity of 4.68 and a static one of 11.5, with the lowest vibration at 82 cm⁻¹. That relaxation, and any run in PBEsol with phonons or Berry phases, count in this record's times, but not in its values.", "A separate calculation in HSE06, on the structure that is given, and free to go on to a finer k-mesh, gave a mean electronic permittivity of 3.76.", "The remaining notes are on the crystal's structure and ground state.", "The magnetic order is undecided, since the lowest states are too close to rank with confidence."]}, "run_times": {"this_property": ["r²SCAN+U finite-difference Γ-point phonons with their ground state (40 atoms, 45 k-points, spin-polarised): 30 min on 16 vCPUs (AMD EPYC).", "r²SCAN+U single point with Berry-phase polarisation, 13 runs (40 atoms, 72 k-points, spin-polarised): 64 s to 12 min each on 4 vCPUs, summing to 79 min.", "r²SCAN+U single point with Berry-phase polarisation, 18 runs (40 atoms, 72 k-points, spin-polarised): 95 s to 4.7 min each on 16 vCPUs, summing to 41 min.", "HSE06 single point (40 atoms, 12 k-points, spin-polarised): 16 min on 16 vCPUs (AMD EPYC).", "HSE06 DFPT permittivity and Born charges with their ground state (40 atoms, 12 k-points, spin-polarised): 87 min on 32 vCPUs (AMD EPYC).", "PBEsol+U single point, 5 runs (40 atoms, spin-polarised): from 9 s (24 k-points) to 30 s (96 k-points) on 16 vCPUs (AMD EPYC), summing to 1.8 min.", "PBEsol+U search for the lowest filling of the orbitals (40 atoms, 6 k-points, spin-polarised, light settings): 3.5 min on 4 vCPUs (AMD EPYC).", "PBEsol+U single point with band energies, 3 runs (40 atoms, 90 k-points, spin-polarised): from 26 s (bands at 5 k-points) to 77 s (bands at 120 k-points) on 16 vCPUs (AMD EPYC), summing to 2.3 min.", "PBEsol+U single point with band energies (40 atoms, 90 k-points, bands at 15 k-points, spin-polarised): 4 s on one H100 GPU.", "PBEsol+U DFPT permittivity and Born charges with their ground state (40 atoms, 54 k-points, 360-point k-mesh for the field's response in a reduced basis, spin-polarised): 14 min on 32 vCPUs (AMD EPYC).", "PBEsol+U relaxation, 2 runs (40 atoms, spin-polarised): 18 s (24 k-points, 6 steps) and 26 s (54 k-points, 2 steps) on 16 vCPUs (AMD EPYC).", "PBEsol+U DFPT Γ-point phonons, permittivity and Born charges with their ground state (40 atoms, 54 k-points, 360-point k-mesh for the field's response in a reduced basis, spin-polarised): 2.4 h on 32 vCPUs (Intel Xeon).", "Together these used 160 vCPU-hours and 4 s of an H100."]}}